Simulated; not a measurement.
{"formula": "Tl3Sm2BiSe6", "space_group": "C2/m", "property": "relaxed structure and formation energy", "method": {"name": "r²SCAN+rVV10", "program": "Our DFT code, and our DFT code for spin–orbit coupling"}, "notes": ["A learned potential took the relaxation's first steps, and DFT finished it. No distortion of lower symmetry was looked for, except any that an order of spins or orbitals brings, so the crystal may be unstable against one.", "The values with spin–orbit coupling rest on a further run, with no atom moved. All the others leave it out. In our tests on four compounds of Pb, formation energies lay 0.12 eV per atom below measured enthalpies on average without the coupling, and 0.03 below with it.", "The hull is built from a list of measured and predicted phases of these elements, in the same method. Most of those were relaxed by a learned potential and then loosely by DFT, which in a few left the potential's cell as it was.", "A label such as Tl1 counts that element's sites, in the structure's order.", "Our list of phases has no other structure of this formula, so none was compared.", "Sm is calculated as trivalent, with its 4f electrons held in the core, so their moment and levels are left out. Its PAW file is pslibrary's, regenerated with an added f projector that was set by agreement with VASP.", "Without spin–orbit coupling, the gap in r²SCAN+rVV10 of a compound of Pb, Bi or Po can be far wider than the real one, as it is in PbTe and Bi₂Te₃.", "With spin–orbit coupling a gap in r²SCAN+rVV10 is usually too narrow, so it needn't be nearer the real one than the gap without."], "values": {"formation_energy_eV_per_atom": -1.23, "energy_above_hull_meV_per_atom": 3, "band_gap_eV": 0.96, "gap_is_direct": false, "least_direct_gap_eV": 1.8, "density_g_per_cm3": 7.47, "volume_Å3_per_atom": 29.59, "magnetic_order_without_4f_moments": "none", "formation_energy_with_spin_orbit_eV_per_atom": -1.17, "band_gap_with_spin_orbit_eV": 0.53, "least_direct_gap_with_spin_orbit_eV": 1.24, "dimensions_of_bonding": 3, "is_polar": false, "nearest_neighbours_Å": {"Sm–Se": 2.92, "Bi–Se": 2.95, "Tl–Se": 3.27}, "neighbours": {"Tl1": "6 Se (2 at 3.27 and 4 at 3.29 Å) [TlSe₆ octahedron, angles 80 to 100°]", "Tl2": "6 Se (2 at 3.27 and 4 at 3.29 Å) [TlSe₆ octahedron, angles 80 to 100°]", "Sm": "6 Se (4 at 2.92 and 2 at 2.93 Å) [SmSe₆ octahedron]", "Bi": "6 Se at 2.95 Å [BiSe₆ octahedron]", "Se1": "2 Sm at 2.93 Å, 1 Bi at 2.95 Å and 3 Tl (1 at 3.27 and 2 at 3.29 Å)", "Se2": "2 Sm at 2.92 Å, 1 Bi at 2.95 Å and 3 Tl (1 at 3.27 and 2 at 3.29 Å)"}, "lowest_mixture_of_other_formulas": [{"formula": "TlSmSe2", "space_group": "R-3m", "share_of_atoms": 0.667, "formation_energy_eV_per_atom": -1.596, "structure_is_from": "the Materials Project"}, {"formula": "TlBiSe2", "space_group": "R-3m", "share_of_atoms": 0.333, "formation_energy_eV_per_atom": -0.505, "structure_is_from": "the Materials Project"}], "energy_above_that_mixture_meV_per_atom": 3}, "structure": {"cell": {"a": 7.326, "b": 12.693, "c": 8.019, "beta": 107.75}, "sites": [["Tl", "2a", 0, 0, 0], ["Tl", "4g", 0, 0.3327, 0], ["Sm", "4h", 0, 0.1666, 0.5], ["Bi", "2d", 0, 0.5, 0.5], ["Se", "4i", 0.2351, 0, 0.7134], ["Se", "8j", 0.2388, 0.332, 0.7123]], "relaxed_in": "r²SCAN+rVV10", "before_relaxation": {"source": "a calculated one from the Alexandria database", "space_group": "C2/m", "cell": {"a": 7.427, "b": 12.867, "c": 8.114, "beta": 107.78}, "sites": [["Tl", "2a", 0, 0, 0], ["Tl", "4g", 0, 0.3325, 0], ["Sm", "4h", 0, 0.1667, 0.5], ["Bi", "2d", 0, 0.5, 0.5], ["Se", "4i", 0.2342, 0, 0.7113], ["Se", "8j", 0.2381, 0.3319, 0.71]]}}, "notes_on_the_results": {"notes": ["Through its 6 Se, each Tl shares edges with 6 Tl, 4 Sm and 2 Bi, and corners with 4 Sm and 2 Bi. Through its 6 Se, Sm shares edges with 6 Tl, 3 Sm and 3 Bi, and corners with 6 Tl. Through its 6 Se, Bi shares edges with 6 Tl and 6 Sm, and corners with 6 Tl.", "The formation energy is relative to hcp Tl, rhombohedral Sm (with weak antiferromagnetic 5d moments in r²SCAN+rVV10; another order or stacking of that metal may lie slightly lower), rhombohedral Bi and trigonal Se.", "Formation energies here have false steps from one lanthanide to the next. The energy above the hull mostly cancels these steps. These calculations overstate the lanthanides' contraction. In our r²SCAN tests against measured cells, insulators' volumes were typically 2% too large with Pr or Nd and 1 to 2% too small with Dy to Tm, against 0.5% too large with Y, La or Lu. Sm's empty 4f level may really lie below the conduction band, and narrow the gap.", "No moments survive from a start with parallel spins.", "The band gap is indirect, from the zone-boundary point k = (0, 0, 0.5) to the zone-boundary point k = (0, 1, 0). The least direct gap lies at a point near k = (0.28, 0, 0.35). Here k is in the reciprocal axes of the conventional cell.", "The earlier builds can't add it with PAW files that hold 4f electrons in the core. The two runs' gaps are 0.53 eV with the coupling and 0.96 eV without it, and the gap that is given adds that change to the ground state's own."], "on_the_method": {"known_error": "On compounds with a large volume per atom in our tests, it missed measured formation enthalpies by 0.06 eV per atom and volumes by 1.7% on average. Its competing phases and elements may have used any of our builds. Put on one zero, their energies agreed within 0.13 meV per atom in nine of ten, but about one magnetic run in fifty ended in another state."}}, "run_times": {"relaxation_and_ground_state": ["The learned potential PET-OMat, first guess at the structure, which DFT may not use (12 atoms): 8 s on 4 vCPUs (Intel Xeon).", "Our DFT code, r²SCAN+rVV10 single point (12 atoms, 3×3×3 k-mesh, spin-polarised): 30 s on 4 vCPUs (Intel Xeon).", "Our DFT code, r²SCAN+rVV10 relaxation, 2 runs (12 atoms): 14 s (3×3×3 k-mesh, 5 steps) and 14 s (108 k-points, 2 steps) on 16 vCPUs (Intel Xeon).", "Our DFT code, r²SCAN+rVV10 single point with band energies, 4 runs (12 atoms, 30 k-points): from 5 s (bands at 31 k-points) to 24 s (bands at 77 k-points) on 16 vCPUs, summing to 54 s.", "Our DFT code, r²SCAN+rVV10 single point with band energies (12 atoms, 3×3×3 k-mesh, bands at 12 k-points): 47 s on 4 vCPUs (Intel Xeon).", "Our DFT code, r²SCAN+rVV10+SOC single point with band energies (12 atoms, 3×3×3 k-mesh, bands at 12 k-points, with a search for the band edges over many further k-points): 6.0 min on 4 vCPUs (Intel Xeon).", "Together these used 52 vCPU-minutes."]}}